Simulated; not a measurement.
{"formula": "Li2BaS2", "space_group": "I4/mmm", "property": "relaxed structure and formation energy", "method": {"name": "r²SCAN", "program": "dft", "known_error": "On compounds other than oxides and halides in our tests, it missed measured formation enthalpies by 0.06 eV per atom and volumes by 1.6% on average. Its competing phases and elements may have used any of our builds. Put on one zero, their energies agreed within 0.13 meV per atom in nine of ten, but about one magnetic run in fifty ended in another state."}, "notes": ["A learned potential took the relaxation's first steps, and DFT finished it. No distortion of lower symmetry was looked for, except any that an order of spins or orbitals brings, so the crystal may be unstable against one.", "The hull is built from a list of measured and predicted phases of these elements, in the same method. Most of those were relaxed by a learned potential and then loosely by DFT, which in a few left the potential's cell as it was.", "The formation energy is relative to bcc Li, bcc Ba and orthorhombic S₈.", "Our list of phases has no other structure of this formula, so none was compared.", "The gap in r²SCAN is typically 20 to 30% too narrow, by our tests."], "values": {"formation_energy_eV_per_atom": -1.852, "energy_above_hull_meV_per_atom": 26, "cohesive_energy_eV_per_atom": 4.07, "band_gap_eV": 2.38, "gap_is_direct": true, "least_direct_gap_eV": 2.38, "density_g_per_cm3": 3.52, "volume_Å3_per_atom": 20.33, "magnetic_order": "none", "dimensions_of_bonding": 3, "is_polar": false, "nearest_neighbours_Å": {"Li–S": 2.44, "Ba–S": 3.34}, "neighbours": {"Li": "4 S at 2.44 Å [LiS₄ tetrahedron]", "Ba": "8 S at 3.34 Å [BaS₈ cube]", "S": "4 Li at 2.44 Å and 4 Ba at 3.34 Å"}, "shortest_distances_of_other_pairs_Å": {"Li–Li": 2.81, "Li–Ba": 3.79, "Ba–Ba": 3.97}, "lowest_mixture_of_other_formulas": [{"formula": "Li2S", "space_group": "Fm-3m", "share_of_atoms": 0.6, "formation_energy_eV_per_atom": -1.511, "structure_is_from": "the Materials Project"}, {"formula": "BaS", "space_group": "Fm-3m", "share_of_atoms": 0.4, "formation_energy_eV_per_atom": -2.428, "structure_is_from": "the Materials Project"}], "energy_above_that_mixture_meV_per_atom": 26}, "structure": {"cell": {"a": 3.968, "c": 12.915}, "sites": [["Li", "4d", 0, 0.5, 0.25], ["Ba", "2a", 0, 0, 0], ["S", "4e", 0, 0, 0.3599]], "relaxed_in": "r²SCAN", "before_relaxation": {"source": "a calculated one from the Alexandria database", "space_group": "I4/mmm", "cell": {"a": 3.999, "c": 12.955}, "sites": [["Li", "4d", 0, 0.5, 0.25], ["Ba", "2a", 0, 0, 0], ["S", "4e", 0, 0, 0.3601]]}}, "notes_on_the_results": {"notes": ["Through its 4 S, Li shares edges with 4 Li and 4 Ba, and corners with 4 Li (Li–S–Li 109°) and 8 Ba. Through its 8 S, Ba shares faces with 4 Ba, edges with 8 Li and 4 Ba, and corners with 16 Li.", "The relaxed crystal is itself among the listed phases, one from Alexandria.", "No moments survive from a start with parallel spins.", "The band gap is direct, at Γ."]}, "run_times": {"relaxation_and_ground_state": ["The learned potential PET-MAD, first guess at the structure, which DFT may not use (5 atoms): 13 s on 4 vCPUs (AMD EPYC).", "r²SCAN single point, 2 runs (5 atoms): 4 s (100 k-points, spin-polarised) and 7 s (400 k-points) on 4 vCPUs.", "r²SCAN relaxation (5 atoms, 100 k-points, 6 steps): 10 s on 4 vCPUs (Intel Xeon Platinum 8488C).", "r²SCAN single point with band energies, 2 runs (5 atoms, 100 k-points): 4 s (bands at 3 k-points) and 6 s (bands at 60 k-points) on 4 vCPUs (AMD EPYC).", "Together these used 2.9 vCPU-minutes."]}}